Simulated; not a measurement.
{"series": "Capture at the (0/-1) level of Be_C in diamond, alone and with a neighbouring defect", "what_changes": "the neighbour", "about": "These values are gathered from the members' own records, and the series may have further members that aren't given here. A pair of members is compared in the methods that have both. The methods disagree on it if two put it in opposite orders, each by more than any stated margin, and it's otherwise too close to tell if one is within that margin. Signs are counted likewise. A percentage is null where the mean size is within the margin. Agreement between methods doesn't show that they're right.", "quantities": [{"quantity": "the level above the valence band, in eV", "methods_and_checks": ["DFT, in supercells of 120 to 224 sites, with the screened hybrid HSE06, r²SCAN with 1/ε∞ of exact exchange (DD-r²SCAN), the middle-range hybrid HISS and plain r²SCAN. Each has its own band edges and its own curves, along the line between the two charges' minima. A small v is a vacancy. HSE06's levels passed their lab check, missing 55 measured ones, mostly in Si, Ge and GaN, by 0.13 eV on average (10% of the gap), while HISS's and r²SCAN's failed it. HSE06's differences within a host missed by 0.14 eV, nearly their own mean size, its only three in oxides were about 0.4 eV too shallow, and no gate oxide or silicon nitride was checked."], "members": [{"member": "Be_C", "note": "Its own record has further notes.", "DD-r²SCAN": 1.17, "HISS": 1.25, "r²SCAN": 0.73}, {"member": "Be_C–v_C", "note": "Its own record has further notes.", "DD-r²SCAN": 2.05, "HISS": 2.18, "r²SCAN": 1.6}, {"member": "Be_C–H_i", "note": "Its own record has further notes.", "DD-r²SCAN": 0.92, "HISS": 1.04, "r²SCAN": 0.45}, {"member": "Be_C–Be_C", "note": "Its own record has further notes.", "HISS": 1.39, "r²SCAN": 0.81}, {"member": "B_C–Be_C", "DD-r²SCAN": 0.82, "HISS": 0.87, "r²SCAN": 0.42}, {"member": "Be_C–N_C", "DD-r²SCAN": 1.38, "HISS": 1.54, "r²SCAN": 0.88}, {"member": "Be_C–O_C", "note": "Its own record has further notes.", "DD-r²SCAN": 2.23, "HISS": 2.5, "r²SCAN": 1.71}, {"member": "Be_C–Mg_C", "DD-r²SCAN": 2.42, "HISS": 2.6}, {"member": "Al_C–Be_C", "note": "Its own record has further notes.", "DD-r²SCAN": 1.38, "HISS": 1.46, "r²SCAN": 0.92}, {"member": "Be_C–Si_C", "DD-r²SCAN": 3.86, "HISS": 4.1, "r²SCAN": 3.26}, {"member": "Be_C–S_C", "note": "Its own record has further notes.", "DD-r²SCAN": 5.09, "HISS": 5.51, "r²SCAN": 4.33}, {"member": "Be_C–Ge_C", "DD-r²SCAN": 3.69, "HISS": 3.93, "r²SCAN": 3.07}, {"member": "As_C–Be_C", "DD-r²SCAN": 2.21, "HISS": 2.33, "r²SCAN": 1.68}, {"member": "Be_C–Sn_C", "note": "It's outside the gap in r²SCAN.", "DD-r²SCAN": 5.06, "HISS": 5.34, "r²SCAN": 4.38}]}, {"quantity": "the mean of the two charges' relaxation energies, in eV", "methods_and_checks": ["DFT, in supercells of 120 to 224 sites, with the screened hybrid HSE06, r²SCAN with 1/ε∞ of exact exchange (DD-r²SCAN), the middle-range hybrid HISS and plain r²SCAN. Each has its own band edges and its own curves, along the line between the two charges' minima. A small v is a vacancy. These missed their lab check: 20 in HSE06, mostly in GaN, were too large by 0.17 eV on average (53% of their mean), as an offset and not a factor, though changes within a host were good to 28%."], "members": [{"member": "Be_C", "note": "Its own record has further notes.", "DD-r²SCAN": 0.27, "HISS": 0.36, "r²SCAN": 0.16}, {"member": "Be_C–v_C", "note": "Its own record has further notes.", "DD-r²SCAN": 0.27, "HISS": 0.36, "r²SCAN": 0.12}, {"member": "Be_C–H_i", "note": "Its own record has further notes.", "HISS": 0.41, "r²SCAN": 0.16}, {"member": "Be_C–Be_C", "note": "Its own record has further notes.", "DD-r²SCAN": 0.46, "HISS": 0.6, "r²SCAN": 0.27}, {"member": "B_C–Be_C", "HISS": 0.3, "r²SCAN": 0.1}, {"member": "Be_C–N_C", "HISS": 0.41, "r²SCAN": 0.22}, {"member": "Be_C–O_C", "note": "Its own record has further notes.", "DD-r²SCAN": 1.07, "HISS": 1.3, "r²SCAN": 0.86}, {"member": "Be_C–Mg_C", "note": "r²SCAN's rests on an extended curve.", "DD-r²SCAN": 0.19, "HISS": 0.22, "r²SCAN": 0.14}, {"member": "Al_C–Be_C", "note": "Its own record has further notes. r²SCAN's rests on an extended curve.", "DD-r²SCAN": 0.3, "HISS": 0.38}, {"member": "Be_C–Si_C", "DD-r²SCAN": 1.1, "HISS": 1.19, "r²SCAN": 0.98}, {"member": "Be_C–S_C", "note": "Its own record has further notes.", "DD-r²SCAN": 0.4, "HISS": 0.51, "r²SCAN": 0.25}, {"member": "Be_C–Ge_C", "DD-r²SCAN": 0.87, "HISS": 0.92, "r²SCAN": 0.77}, {"member": "As_C–Be_C", "HISS": 0.51, "r²SCAN": 0.44}, {"member": "Be_C–Sn_C", "note": "r²SCAN's rests on an extended curve.", "DD-r²SCAN": 0.71, "HISS": 0.81, "r²SCAN": 0.56}]}, {"quantity": "the classical barrier to capturing an electron, in eV, where the level is in the gap and the curves give one under 2.5", "methods_and_checks": ["DFT, in supercells of 120 to 224 sites, with the screened hybrid HSE06, r²SCAN with 1/ε∞ of exact exchange (DD-r²SCAN), the middle-range hybrid HISS and plain r²SCAN. Each has its own band edges and its own curves, along the line between the two charges' minima. A small v is a vacancy. These missed their lab check: half of 16 in HSE06 were 0.12 to 2.3 eV where the measured activation energy is under 0.09, so a high one doesn't show that the real capture is slow."], "members": [{"member": "Be_C", "note": "Its own record has further notes. HSE06's is over 2.5."}, {"member": "Be_C–v_C", "note": "Its own record has further notes. HSE06's is not found, as the level stops moving."}, {"member": "Be_C–H_i", "note": "Its own record has further notes. HSE06's is over 2.5."}, {"member": "Be_C–Be_C", "note": "Its own record has further notes. HSE06's is over 2.5."}, {"member": "B_C–Be_C", "note": "HSE06's is over 2.5."}, {"member": "Be_C–N_C", "note": "HSE06's is over 2.5."}, {"member": "Be_C–O_C", "note": "Its own record has further notes. HSE06's is not found, as the level stops moving."}, {"member": "Be_C–Mg_C", "note": "HSE06's is over 2.5."}, {"member": "Al_C–Be_C", "note": "Its own record has further notes. HSE06's is over 2.5."}, {"member": "Be_C–Si_C", "note": "HSE06's, DD-r²SCAN's, HISS's and r²SCAN's rest on an extended curve.", "DD-r²SCAN": 0.08, "HISS": 0.09, "r²SCAN": 0.0}, {"member": "Be_C–S_C", "note": "Its own record has further notes. HSE06's, DD-r²SCAN's and HISS's rest on an extended curve.", "DD-r²SCAN": 0.05, "HISS": 0.02, "r²SCAN": 0.05}, {"member": "Be_C–Ge_C", "note": "HSE06's, DD-r²SCAN's and HISS's rest on an extended curve.", "r²SCAN": 0.09}, {"member": "As_C–Be_C", "note": "HSE06's is over 2.5."}, {"member": "Be_C–Sn_C", "DD-r²SCAN": 0.0, "HISS": 0.0}]}, {"quantity": "the classical barrier to capturing a hole, in eV, where the level is in the gap and the curves give one under 2.5"}]}